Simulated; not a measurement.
{"material": "amorphous LaAlO₃", "defect": "interstitial Ti", "method": "These results are calculated by density functional theory, in the hybrid HSE06 unless a key names another functional. The film is modelled by 6 periodic cells, with no surface, which were chosen from 8 for a low energy and a wide gap. First the learned potential PET-MAD-S 1.6 quenched them from the melt at about 60 K/ps, with springs to keep hot anions from pairing. r²SCAN then aged each by keeping whichever of over 100 local disturbances lowered it, and r²SCAN+rVV10 relaxed it to zero stress. Plain r²SCAN then relaxed its atoms once more. Each site is a random hollow of a cell. The film only relaxes about the defect, and isn't melted or annealed with it, so an impurity that was there during growth may be bonded otherwise. The search can move the defect by a bond or more, and to another place at each charge. Our plane-wave PAW DFT code relaxed each charge at fixed volume and spin, first in r²SCAN (500 eV) from distorted starts and from the neighbouring charges' structures, and then in HSE06 (450 eV) from the best of those, at the k-point (¼, ¼, ¼), with Γ too for the band edges. Spin–orbit coupling and zero-point motion are left out. Charged cells have Kumagai and Oba's correction, and vertical levels that of Gake et al., both in our own code, with the film's dielectric constants from perturbation theory in r²SCAN, at Γ in one to three of its cells.", "known_error": "In our tests, mostly on vacancies, H and main-group guests in oxides and nitrides, a site's thermodynamic level in HSE06 moved by 0.05 eV in VASP at the same structures (root mean square), by 0.2 in a cell four times as large, and by 0.2 with 60% more starts, which moved a mean of six sites by 0.1. Most hardly moved, and a few by 1 eV or more. Those starts moved HSE06's vertical levels by 0.4 eV, and formation energies in both HSE06 and r²SCAN by 0.2, apart from two sites in Si₃N₄. Where we compared them, HSE06's gaps of such cells lay from about 1.5 eV under measured ones (SiO₂ and AlN) to about 1 over (Nb₂O₅), so whether a level near an edge is in a real film's gap isn't settled.", "check_against_measurements": "In HSE06, eleven vertical levels in amorphous oxides were 0.9 eV from measured absorption, photoemission and detrapping energies (root mean square), which misses our bar of 0.6, though an absorption also has the attraction that these leave out. The error in a change was 1.2 eV, against 2.1 for predicting none. HSE06's thermodynamic levels in two silicate glasses failed against redox potentials in melts: under 80% of pairs were in order, and changes were worse than predicting none. A melt compensates each charge and these cells don't, and the errors follow the defect's charge, by about 1 eV for each unit.", "definitions": "A level is the Fermi level at which two relaxed charges are equal in energy, whatever barrier lies between them. A vertical level keeps the atoms of its first charge, and has no attraction between electron and hole. Each method's edges are its own highest filled and lowest empty levels of the same cell with nothing added. They can be tail states, and they and the film's own traps can lie on the miscoordinated atoms that a fast quench leaves. U is the level at which a charge gains an electron less that at which it loses one. It is given only at sites where every carrier is on or beside the defect, and the spin on the Ti changes in both steps with no bond between anions made or broken, so its mean needn't be the difference of the mean levels. A carrier counts as spread if under about half of it lies in a sphere of 15 atoms' volume. So small a cell can't hold a shallow, hydrogen-like state. A state with no unpaired electron is spin-restricted. Each method has its own state of each charge, which is the lowest that it found, except that one with a spread carrier has to be 0.7 eV lower to count, and one with a carrier trapped elsewhere 0.5 eV. Charges that weren't tried can be lower, as the film itself can trap further carriers. A bond is any contact within 0.45 Å of the covalent radii's sum that no third atom bridges at over 80°. Formation energies have the Fermi level at the method's own valence edge, and exchange atoms with ω-Ti. They leave out what the glass itself gained, where undoing the defect shows a gain. If the Ti held all the change, its formal valence would be the charge. An atom's spin or share is that in its Voronoi cell.", "charges_tried": ["+4", "+3", "+2", "+1", "0"], "site": "2 of 6", "place_angstrom": [8.2, 2.1, 4.58], "the_host_cells_atoms_by_number_of_bonds_in_r2scan": {"Al": {"4": 21}, "La": {"6": 4, "7": 9, "8": 5, "9": 3}, "O": {"3": 17, "4": 43, "5": 3}}, "structure_before_relaxing_made_from_the_r2scan_host": {"lattice_angstrom": [[11.411, -0.065, 0.473], [-0.072, 11.292, -0.058], [0.481, -0.054, 11.593]], "positions_angstrom": {"Al1": [11.92, 5.52, 1.99], "Al2": [7.65, 8.76, 8.84], "Al3": [3.62, 9.73, 10.02], "Al4": [2.26, 4.85, 5.57], "Al5": [9.8, 1.09, 1.59], "Al6": [4.79, 3.87, 7.69], "Al7": [2.15, 7.43, 3.64], "Al8": [1.24, 0.4, 2.74], "Al9": [10.94, 6.61, 10.83], "Al10": [7.54, 11.59, 9.66], "Al11": [1.24, 2.41, 1.08], "Al12": [5.51, 10.56, 7.52], "Al13": [8.91, 5.59, 6.35], "Al14": [5.72, 2.47, 2.83], "Al15": [5.04, 7.95, 3.65], "Al16": [11.21, 4.38, 7.81], "Al17": [11.03, 9.11, 3.89], "Al18": [5.98, 10.92, 4.45], "Al19": [9.51, 6.64, 3.52], "Al20": [9.07, 0.08, 4.43], "Al21": [2.03, 7.95, 8.75], "La22": [8.03, 2.12, 7.08], "La23": [11.22, 7.58, 7.05], "La24": [10.89, 3.4, 4.6], "La25": [10.33, 2.48, 10.2], "La26": [11.61, 0.79, 6.89], "La27": [2.59, 9.81, 5.88], "La28": [4.68, 11.22, 0.88], "La29": [6.4, 4.93, 4.74], "La30": [2.49, 4.85, 9.91], "La31": [4.94, 7.1, 7.62], "La32": [2.52, 1.21, 9.29], "La33": [8.25, 9.52, 1.08], "La34": [7.91, 5.55, 9.33], "La35": [8.18, 4.66, 1.39], "La36": [7.71, 8.44, 5.52], "La37": [4.89, 7.22, 0.02], "La38": [5.85, 3.12, 10.69], "La39": [0.9, 8.65, 0.45], "La40": [3.65, 1.87, 5.25], "La41": [10.57, 10.08, 9.61], "La42": [3.56, 4.71, 2.23], "O43": [9.11, 0.75, 8.87], "O44": [8.82, 0.12, 2.7], "O45": [9.65, 6.81, 5.29], "O46": [10.56, 2.89, 7.22], "O47": [4.68, 3.48, 3.88], "O48": [9.83, 9.89, 4.88], "O49": [9.22, 5.48, -0.69], "O50": [0.68, 5.33, 6.11], "O51": [7.92, 3.22, 9.22], "O52": [4.08, 0.08, 10.56], "O53": [10.43, 5.29, 2.9], "O54": [11.34, 1.49, 2.53], "O55": [7.36, 6.26, 6.75], "O56": [5.52, 7.23, 5.2], "O57": [8.68, 4.12, 5.49], "O58": [3.75, 9.01, 11.64], "O59": [9.81, 11.26, 0.18], "O60": [1.78, 3.25, 4.93], "O61": [10.53, 8.25, 11.41], "O62": [6.6, 7.56, 9.55], "O63": [9.93, 1.41, 5.13], "O64": [9.84, 5.5, 7.81], "O65": [6.07, 9.25, 0.84], "O66": [1.69, 0.32, 4.42], "O67": [11.75, 6.11, 0.35], "O68": [5.41, 0.83, 3.42], "O69": [0.8, 8.3, 4.4], "O70": [10.1, 8.11, 2.78], "O71": [1.58, 6.9, 2.04], "O72": [3.97, 3.02, 9.0], "O73": [4.21, 9.69, 8.34], "O74": [3.37, 7.13, 9.54], "O75": [4.88, 10.88, 5.86], "O76": [2.4, 1.2, 1.7], "O77": [0.5, 7.11, 8.93], "O78": [2.4, 7.83, 7.04], "O79": [4.92, 2.62, 1.3], "O80": [9.18, 8.35, 8.1], "O81": [8.06, 9.93, 10.06], "O82": [2.54, 0.83, 6.97], "O83": [7.84, 6.34, 3.25], "O84": [6.92, 0.94, 11.19], "O85": [3.41, 8.65, 3.8], "O86": [6.45, 0.52, 8.38], "O87": [5.79, 3.03, 6.52], "O88": [11.96, 4.01, 9.31], "O89": [1.6, 2.62, 10.98], "O90": [6.64, 9.19, 7.42], "O91": [9.86, 2.6, 12.53], "O92": [7.56, -0.02, 5.32], "O93": [5.54, 5.1, 8.67], "O94": [6.94, 5.09, 11.51], "O95": [2.67, 5.9, 4.26], "O96": [6.22, 9.33, 3.75], "O97": [4.9, 6.7, 2.41], "O98": [0.39, 9.89, 7.0], "O99": [1.85, 9.47, 9.71], "O100": [3.58, 5.05, -0.03], "O101": [11.72, 0.84, 9.28], "O102": [1.25, 4.02, 1.84], "O103": [11.96, 10.05, 2.72], "O104": [3.56, 4.73, 6.75], "O105": [7.18, 3.36, 3.02], "Ti106": [8.2, 2.1, 4.58]}}, "gap_in_hse06_ev": 5.29, "gap_in_r2scan_ev": 4.23, "levels": [{"charges": "+4/+3", "above_valence_edge_in_hse06_ev": 2.25, "below_conduction_edge_in_hse06_ev": 3.05, "above_valence_edge_in_r2scan_ev": 1.63}, {"charges": "+3/+2", "above_valence_edge_in_hse06_ev": 3.1, "below_conduction_edge_in_hse06_ev": 2.19, "above_valence_edge_in_r2scan_ev": 2.47}, {"charges": "+2/+1", "above_valence_edge_in_hse06_ev": 4.1, "below_conduction_edge_in_hse06_ev": 1.19, "above_valence_edge_in_r2scan_ev": 3.22}, {"charges": "+1/0", "above_valence_edge_in_hse06_ev": 4.92, "below_conduction_edge_in_hse06_ev": 0.38, "above_valence_edge_in_r2scan_ev": 4.0}], "vertical_levels": [{"from_charge": "+4", "to_charge": "+3", "above_valence_edge_in_hse06_ev": 4.12, "below_conduction_edge_in_hse06_ev": 1.18}, {"from_charge": "+3", "to_charge": "+4", "above_valence_edge_in_hse06_ev": 0.46, "below_conduction_edge_in_hse06_ev": 4.84}, {"from_charge": "+3", "to_charge": "+2", "above_valence_edge_in_hse06_ev": 4.52, "below_conduction_edge_in_hse06_ev": 0.78}, {"from_charge": "+2", "to_charge": "+3", "above_valence_edge_in_hse06_ev": 1.5, "below_conduction_edge_in_hse06_ev": 3.8}, {"from_charge": "+2", "to_charge": "+1", "above_valence_edge_in_hse06_ev": 5.22, "below_conduction_edge_in_hse06_ev": 0.07}, {"from_charge": "+1", "to_charge": "+2", "above_valence_edge_in_hse06_ev": 2.89, "below_conduction_edge_in_hse06_ev": 2.4}, {"from_charge": "0", "to_charge": "+1", "above_valence_edge_in_hse06_ev": 4.07, "below_conduction_edge_in_hse06_ev": 1.23}], "u_by_charge_in_hse06_ev": {"+3": 0.85, "+2": 1.0, "+1": 0.81}, "states_in_hse06": [{"charge": "+4", "unpaired_electrons": 0, "lowest_of_the_charges_tried_at_fermi_levels": "below 2.25 eV", "formation_energy_in_r2scan_ev": -8.36, "correction_included_in_hse06_ev": 2.38, "bonds_of_the_added_Ti": "O at 1.76, O at 1.79, O at 1.90, O at 1.92, O at 2.39 Å", "other_minima": [{"uncorrected_energy_over_this_in_hse06_ev": 0.05, "unpaired_electrons": 0}], "unpaired_electrons_tried_in_either_method": [0], "starts": {"HSE06": 2, "r²SCAN": 12}, "largest_force_ev_per_angstrom": 0.026, "relaxed_positions_of_atoms_that_moved_over_0.15_angstrom": {"Al1": [11.88, 5.44, 2.15], "Al3": [3.51, 9.84, 9.94], "Al4": [2.54, 5.14, 5.83], "Al9": [10.85, 6.71, 11.03], "Al16": [11.24, 4.2, 7.73], "Al17": [11.14, 9.16, 4.0], "Al20": [9.1, 0.15, 4.3], "Al21": [2.01, 7.83, 8.88], "La22": [7.9, 2.17, 7.21], "La23": [11.22, 7.44, 7.18], "La24": [11.93, 3.3, 4.78], "La25": [10.23, 2.34, 10.2], "La26": [11.5, 0.49, 6.84], "La27": [2.68, 9.6, 6.04], "La28": [4.57, 11.18, 0.74], "La29": [6.12, 5.06, 4.9], "La30": [2.24, 4.83, 10.02], "La31": [5.0, 7.16, 7.77], "La32": [2.43, 1.34, 9.09], "La33": [8.09, 9.63, 0.97], "La35": [7.66, 4.92, 1.29], "La37": [4.79, 7.31, -0.07], "La38": [5.72, 3.25, 10.6], "La40": [3.79, 1.74, 5.32], "O44": [8.88, -0.01, 2.59], "O46": [10.79, 2.77, 6.82], "O48": [10.15, 10.28, 4.93], "O49": [9.01, 5.72, -0.45], "O50": [0.85, 5.32, 6.28], "O52": [3.9, 0.2, 10.42], "O53": [10.49, 5.1, 3.24], "O54": [11.46, 1.37, 2.23], "O57": [8.64, 4.18, 5.3], "O58": [3.72, 9.15, 11.57], "O59": [9.57, 11.73, 0.0], "O60": [2.34, 3.4, 5.54], "O61": [10.59, 8.4, 11.55], "O63": [9.65, 1.85, 4.43], "O64": [9.82, 5.26, 7.69], "O66": [1.39, 1.1, 4.27], "O67": [11.59, 6.07, 0.54], "O69": [0.86, 8.31, 4.54], "O70": [10.19, 8.09, 2.97], "O72": [3.74, 3.22, 8.81], "O76": [2.56, 1.27, 1.66], "O77": [0.5, 6.96, 9.12], "O78": [2.4, 7.67, 7.18], "O79": [5.51, 3.19, 1.33], "O80": [9.24, 8.17, 8.38], "O82": [2.44, 0.53, 6.81], "O83": [7.91, 6.19, 3.28], "O84": [6.75, 0.96, 11.14], "O88": [11.79, 3.8, 9.29], "O91": [9.72, 2.82, 13.39], "O93": [5.71, 5.03, 8.75], "O94": [6.75, 5.33, 11.33], "O98": [0.37, 9.71, 7.1], "O100": [3.49, 4.86, -0.07], "O103": [12.21, 10.03, 2.87], "O104": [4.06, 5.23, 6.67], "O105": [7.21, 3.18, 3.45], "Ti106": [8.96, 3.3, 3.65]}}, {"charge": "+3", "unpaired_electrons": 1, "carriers": "on or beside the defect", "lowest_of_the_charges_tried_at_fermi_levels": "above 2.25 eV and below 3.10 eV", "formation_energy_in_r2scan_ev": -6.73, "correction_included_in_hse06_ev": 1.51, "bonds_of_the_added_Ti": "O at 1.86, O at 1.90, O at 1.93, O at 1.94 Å", "atoms_with_most_spin": [{"atom": "Ti106", "spin": 0.86}], "other_minima": [{"uncorrected_energy_over_this_in_hse06_ev": 0.17, "unpaired_electrons": 1}], "unpaired_electrons_tried_in_either_method": [1], "starts": {"HSE06": 2, "r²SCAN": 16}, "largest_force_ev_per_angstrom": 0.016, "relaxed_positions_of_atoms_that_moved_over_0.15_angstrom": {"Al4": [2.42, 4.97, 5.67], "Al5": [9.89, 1.1, 1.75], "Al9": [10.93, 6.76, 10.91], "Al13": [8.82, 5.48, 6.21], "Al14": [5.5, 2.47, 2.82], "Al16": [11.2, 4.23, 7.74], "La22": [7.95, 2.13, 7.24], "La24": [11.45, 3.48, 4.62], "La25": [10.32, 2.3, 10.26], "La26": [11.57, 0.59, 6.82], "La29": [6.06, 5.06, 4.81], "La30": [2.33, 4.85, 9.95], "La35": [8.02, 4.97, 1.35], "O46": [10.7, 2.8, 6.88], "O47": [4.52, 3.47, 3.89], "O48": [10.15, 10.17, 5.03], "O49": [9.1, 5.76, -0.55], "O50": [0.79, 5.29, 6.23], "O53": [10.58, 5.37, 3.08], "O54": [11.48, 1.43, 2.55], "O55": [7.29, 6.15, 6.67], "O57": [8.51, 4.07, 5.22], "O59": [9.74, 11.67, 0.11], "O60": [2.01, 3.32, 5.11], "O61": [10.65, 8.41, 11.51], "O63": [9.64, 1.66, 4.75], "O64": [9.75, 5.24, 7.65], "O70": [9.95, 8.25, 2.97], "O72": [3.81, 3.13, 8.89], "O80": [9.24, 8.15, 8.34], "O82": [2.49, 0.67, 6.96], "O88": [11.79, 3.87, 9.31], "O91": [9.71, 2.69, 13.51], "O92": [7.6, -0.16, 5.29], "O104": [3.86, 5.01, 6.66], "O105": [6.92, 3.46, 3.05], "Ti106": [8.54, 2.83, 3.72]}}, {"charge": "+2", "unpaired_electrons": 2, "carriers": "on or beside the defect", "lowest_of_the_charges_tried_at_fermi_levels": "above 3.10 eV and below 4.10 eV", "formation_energy_in_r2scan_ev": -4.26, "correction_included_in_hse06_ev": 0.8, "bonds_of_the_added_Ti": "O at 1.92, O at 2.05, O at 2.12, O at 2.33, O at 2.40 Å", "atoms_with_most_spin": [{"atom": "Ti106", "spin": 1.61}], "other_minima": [{"uncorrected_energy_over_this_in_hse06_ev": 0.16, "unpaired_electrons": 2}, {"uncorrected_energy_over_this_in_hse06_ev": 0.34, "unpaired_electrons": 0}], "unpaired_electrons_tried_in_either_method": [0, 2], "starts": {"HSE06": 3, "r²SCAN": 20}, "largest_force_ev_per_angstrom": 0.021, "relaxed_positions_of_atoms_that_moved_over_0.15_angstrom": {"Al13": [8.89, 5.37, 6.23], "Al14": [5.55, 2.46, 2.77], "Al20": [9.16, -0.07, 4.45], "La22": [7.94, 2.13, 7.28], "La24": [11.24, 3.38, 4.57], "La29": [6.2, 5.03, 4.73], "La36": [7.71, 8.25, 5.55], "O44": [8.81, 0.35, 2.77], "O45": [9.67, 6.65, 5.29], "O46": [10.64, 2.86, 7.03], "O48": [9.76, 9.73, 4.87], "O49": [9.16, 5.65, -0.64], "O55": [7.36, 6.08, 6.63], "O57": [8.57, 3.92, 5.32], "O60": [1.95, 3.31, 5.0], "O63": [9.99, 1.37, 4.98], "O64": [9.79, 5.32, 7.71], "O92": [7.6, 0.35, 5.15], "O104": [3.71, 4.93, 6.75], "O105": [7.09, 3.25, 2.96], "Ti106": [8.32, 2.3, 4.09]}}, {"charge": "+1", "unpaired_electrons": 3, "carriers": "on or beside the defect", "lowest_of_the_charges_tried_at_fermi_levels": "above 4.10 eV and below 4.92 eV", "formation_energy_in_r2scan_ev": -1.04, "correction_included_in_hse06_ev": 0.3, "bonds_of_the_added_Ti": "O at 1.96, O at 2.12, O at 2.15, O at 2.31 Å", "atoms_with_most_spin": [{"atom": "Ti106", "spin": 2.12}, {"atom": "La24", "spin": 0.26, "from_the_added_atom_angstrom": 2.9, "bonds": "O at 2.39, O at 2.49, O at 2.56, O at 2.67, O at 2.75, O at 2.81, O at 2.85, O at 2.91 Å"}], "other_minima": [{"uncorrected_energy_over_this_in_hse06_ev": 0.14, "unpaired_electrons": 3}, {"uncorrected_energy_over_this_in_hse06_ev": 0.22, "unpaired_electrons": 1}], "unpaired_electrons_tried_in_either_method": [1, 3], "starts": {"HSE06": 3, "r²SCAN": 14}, "largest_force_ev_per_angstrom": 0.035, "relaxed_positions_of_atoms_that_moved_over_0.15_angstrom": {"Al14": [5.57, 2.46, 2.79], "La24": [11.16, 3.5, 4.58], "La29": [6.28, 5.02, 4.71], "O44": [8.79, 0.44, 2.85], "O57": [8.65, 4.04, 5.34], "O60": [1.9, 3.24, 5.08], "O104": [3.63, 4.88, 6.81], "O105": [7.06, 3.33, 2.89], "Ti106": [8.52, 2.48, 3.9]}}, {"charge": "0", "unpaired_electrons": 2, "carriers": "on or beside the defect", "lowest_of_the_charges_tried_at_fermi_levels": "above 4.92 eV", "formation_energy_in_r2scan_ev": 2.96, "bonds_of_the_added_Ti": "O at 1.96, O at 2.13, O at 2.14, O at 2.38 Å", "atoms_with_most_spin": [{"atom": "Ti106", "spin": 1.54}, {"atom": "La24", "spin": 0.34, "from_the_added_atom_angstrom": 2.9, "bonds": "O at 2.48, O at 2.52, O at 2.55, O at 2.63, O at 2.73, O at 2.87, O at 2.89, O at 2.96 Å"}], "other_minima": [{"uncorrected_energy_over_this_in_hse06_ev": -0.25, "unpaired_electrons": 4, "carriers": "some trapped elsewhere in the film"}, {"uncorrected_energy_over_this_in_hse06_ev": 0.14, "unpaired_electrons": 2}, {"uncorrected_energy_over_this_in_hse06_ev": 0.44, "unpaired_electrons": 0}], "unpaired_electrons_tried_in_either_method": [0, 2, 4], "starts": {"HSE06": 4, "r²SCAN": 14}, "largest_force_ev_per_angstrom": 0.044, "relaxed_positions_of_atoms_that_moved_over_0.15_angstrom": {"Al20": [9.09, -0.01, 4.56], "La24": [11.1, 3.5, 4.52], "La40": [3.79, 1.87, 5.38], "O44": [8.79, 0.4, 2.86], "O60": [1.9, 3.2, 5.13], "O92": [7.6, -0.35, 5.39], "O104": [3.55, 4.89, 6.87], "O105": [7.1, 3.32, 2.84], "Ti106": [8.49, 2.5, 3.94]}}]}